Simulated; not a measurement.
{"formula": "MgNiBN", "space_group": "P4/nmm", "property": "orbital make-up of the electronic states", "method": {"name": "r²SCAN, with Löwdin's projections of the states", "program": "our DFT code", "known_error": "In our tests on 61 crystals, our DFT code and VASP agreed within 0.05 eV on a centre and 1 point on a share nine times in ten, but another choice of orbitals often changes a share by 10 to 60% of itself, and typically moves a centre by 0.1 eV, or by 0.3 for an early metal's d and 0.7 for a metal's p."}, "notes": ["Our DFT code projects the states on free atoms' orbitals, made orthogonal by Löwdin's method, and our own script averages over energy, so counts and shares are approximate.", "A shell's centre is the mean energy of the middle 80% of its filled states, over all its element's atoms, and its marks are the means around their 10% and 90% points. Its count includes its share of the bonds, so a formally empty shell has one too.", "What a shell has below the lowest energy that is counted, as in the 2s bands of N, O and F, is left out, so its count can be short.", "Energies are from the Fermi level, and states are counted down to −12 eV. A shell may have gaps between its marks, so its centre is a mean and needn't be a level. Weight in a distant band can pull a mark far out, and the centre too.", "Densities of states are of both spins, and are converged to about 5%, except beside narrow peaks and in dips. Those at the Fermi level are averaged over about 0.1 eV, so beside a steep edge they take in its tail.", "The rest of the states lies in shells that aren't named, such as most elements' outer s, or in no orbital, as between the atoms. Most metals' empty p shells aren't projected on, so their neighbours' counts and shares take in part of that weight."], "caution": "The crystal's structure or ground state is in some doubt; see the notes after the results.", "structure": {"origin_choice": 2, "cell": {"a": 3.283, "c": 7.362}, "sites": [["Mg", "2c", 0.25, 0.25, 0.3589], ["Ni", "2a", 0.75, 0.25, 0], ["B", "2c", 0.25, 0.25, 0.8326], ["N", "2c", 0.25, 0.25, 0.6447]], "relaxed_in": "r²SCAN", "starting_structure": "a calculated one from the Alexandria database"}, "values": {"filled_shells": {"Ni 3d": {"electrons_per_atom": 8.8, "centre_eV": -2.61, "lower_mark_eV": -5.1, "upper_mark_eV": -1.3}, "B 2p": {"electrons_per_atom": 2.3, "centre_eV": -5.43, "lower_mark_eV": -8.1, "upper_mark_eV": -2.5}, "N 2p": {"electrons_per_atom": 4.6, "centre_eV": -4.56, "lower_mark_eV": -7.4, "upper_mark_eV": -1.9}}, "states_at_the_fermi_level_per_eV_per_atom": 0.12, "mean_states_per_eV_per_atom_in_ranges_from_the_fermi_level": {"−1.5 to 0 eV": 0.3, "−0.3 to 0 eV": 0.11, "0 to 0.3 eV": 0.11, "0 to 1.5 eV": 0.18}, "shares_at_the_fermi_level_percent": {"Ni 3d": 47, "N 2p": 16, "B 2p": 15, "the rest": 22}, "states_at_the_fermi_level_per_eV_per_atom_of_its_element": {"Ni 3d": 0.23, "B 2p": 0.072, "N 2p": 0.081}}, "ground_state": {"method": "r²SCAN", "program": "our DFT code", "energy_above_hull_meV_per_atom": 65, "magnetic_order": "none"}, "notes_on_the_results": {"notes": ["Within 1.5 eV of the Fermi level the density of states, per eV and atom and averaged over about 0.1 eV, is highest (0.92) at the lower end of that range. Within 1.5 eV of the Fermi level it is lowest (0.096) at +0.05 eV.", "The remaining notes are on the crystal's structure and ground state.", "The ground state's bands, in r²SCAN, touch or overlap only slightly, and that functional can close a real gap."]}, "run_times": {"this_property": ["Our DFT code, r²SCAN single point with density of states (8 atoms, 605 k-points, 3,600-point k-mesh for the density of states): 19 s on 4 vCPUs (AMD EPYC)."]}}